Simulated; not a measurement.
{"formula": "MgCd4Te5", "space_group": "R3m", "property": "piezoelectric response", "method": {"name": "r²SCAN+rVV10, from the Berry phases and stresses of strained cells, the Born charges and the vibrations at Γ, at 0 K, with the response to a field in r²SCAN", "program": "dft", "known_error": "In our tests of r²SCAN on three crystals like wurtzite, d₃₃ was 2 to 20% from the measured one, and a soft crystal's coefficients, or those whose electrons' and atoms' parts largely cancel, can be much further off."}, "notes": ["The coefficients are the independent ones of one domain, in Voigt's notation, with x along a and y in the plane of a and b. e is for a held strain, and d for a free crystal.", "The values leave out spin–orbit coupling.", "The remaining notes are on the crystal's structure and ground state.", "The gap in r²SCAN+rVV10 is typically 20 to 30% too narrow, by our tests.", "With spin–orbit coupling a gap in r²SCAN+rVV10 is usually too narrow, so it needn't be nearer the real one than the gap without."], "caution": "Some of these results are doubtful; see the notes after them.", "structure": {"cell": {"a": 4.601, "c": 56.291}, "sites": [["Mg", "3a", 0, 0, 0], ["Cd", "3a", 0, 0, 0.1998], ["Cd", "3a", 0, 0, 0.399], ["Cd", "3a", 0, 0, 0.6001], ["Cd", "3a", 0, 0, 0.7994], ["Te", "3a", 0, 0, 0.1496], ["Te", "3a", 0, 0, 0.3487], ["Te", "3a", 0, 0, 0.55], ["Te", "3a", 0, 0, 0.7493], ["Te", "3a", 0, 0, 0.9505]], "relaxed_in": "r²SCAN+rVV10", "starting_structure": "a calculated one from the Alexandria database"}, "values": {"largest_longitudinal_e_C_per_m2": 0.13, "largest_longitudinal_d_pC_per_N": 3.4, "largest_shear_d_pC_per_N": 5.6, "size_of_hydrostatic_d_pC_per_N": 0.1, "largest_longitudinal_g_mV_m_per_N": 39.6, "largest_thickness_coupling_k2_percent": 0.3, "largest_shear_thickness_coupling_k2_percent": 0.7, "largest_clamped_film_e31f_C_per_m2": 0.12, "largest_harvesting_figure_GPa": 0.2, "e_C_per_m2": {"e15": 0.05, "e22": 0.09, "e31": 0.06, "e33": -0.13}, "d_pC_per_N": {"d15": 2.5, "d22": 2.3, "d31": 1.6, "d33": -3.4}, "elastic_constants_GPa": {"C11": 63.6, "C12": 32.7, "C13": 28.7, "C33": 66.7, "C44": 11.6, "C14": -5.3}}, "ground_state": {"method": "r²SCAN+rVV10", "program": "dft", "energy_above_hull_meV_per_atom": 1, "magnetic_order": "none"}, "notes_on_the_results": {"notes": ["The longitudinal e is largest in size along c, at −0.13 C/m². Of that, +0.65 comes from the electrons with the atoms held, and −0.78 from the atoms' shifts, to which the vibration at 143 cm⁻¹ (51% Te and 49% Cd, by kinetic energy) gives −0.57.", "A plate's most nearly longitudinal thickness vibration has a coupling k² of up to 0.3%, with the plate's normal along c. Along it, the static permittivity with the cell held is 9.6, and the stiffness against stretching is 67 GPa. A shear thickness vibration's k² is up to 0.7%, with the normal along (x, y, z) = (0.00, 0.58, 0.81).", "In a film that its substrate holds in the plane, the transverse coefficient e₃₁,f, which is the charge on its faces for a stretch in the plane, is up to 0.12 C/m² in size, with the film's normal along c. The harvesting figure e₃₁,f²/ε is up to 0.2 GPa, with the normal along c, where the film's relative permittivity is 9.6.", "In size, the largest longitudinal d is 3.4 pC/N, along c. The largest voltage coefficient g of a plate with electrodes on its faces, which is d over the free crystal's permittivity, both along its normal, is 39.6 mV m/N, along c. The largest shear coefficient of any cut is 5.6 pC/N in size, with the field along (x, y, z) = (0.00, 0.59, 0.81), and the shear in a plane that contains the field. The hydrostatic coefficient, which is the polarisation that an equal pressure on all sides gives, is 0.1 pC/N in size. For a field along the polar axis, in whichever sense gives the larger result, the least of the three principal strain coefficients is −1.6 pC/N.", "The electrons' and the atoms' parts largely cancel, so e and the figures that follow from it are rough."]}, "run_times": {"this_property": ["r²SCAN+rVV10 finite-difference Γ-point phonons with their ground state (10 atoms, 100 k-points): 3.6 min on 16 vCPUs (AMD EPYC).", "r²SCAN DFPT permittivity and Born charges with their ground state (10 atoms, 100 k-points, 240-point k-mesh for the field's response in a reduced basis): 3.5 min on 16 vCPUs (AMD EPYC).", "r²SCAN+rVV10 single point with Berry-phase polarisation, 5 runs (10 atoms, 7×7×7 k-mesh): 64 s to 2.4 min each on 16 vCPUs (AMD EPYC), summing to 8.1 min.", "Together these used 4.1 vCPU-hours."]}}